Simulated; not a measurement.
{"formula": "NaCaNpBr6", "space_group": "P-31c", "property": "magnetic ground state among collinear orders", "method": {"name": "r²SCAN+rVV10", "program": "dft", "known_error": "On compounds of Ce, Yb and the actinides in our tests, it told rightly whether a magnet has a net moment or is an antiferromagnet in 29 of 41, and gave moments to 30 of 43 that have no magnetic order."}, "notes": ["The moments are spins alone, and a site's is that within a sphere whose radius is about 0.4 of its atom's shortest bond.", "The values with spin–orbit coupling rest on a further run, with no atom moved and the spins started along c. All the others leave it out. A small change in an actinide's spin doesn't show that the coupling matters little.", "A partly filled 5f shell has several states in r²SCAN, and a calculation can end in one that is up to 0.1 eV per atom above the lowest, with another gap and another ranking of the magnetic orders.", "The moments on neptunium are the spins alone, without the orbital moment, which opposes the spin and is usually as large or larger. The real moments on neptunium, and their order, may be quite different, or they may vanish.", "r²SCAN puts the filled 5f levels of neptunium too high and the empty ones too low, so the real gap may be much wider than r²SCAN's, as it was by 1.5 to 2 eV in our tests of three dioxides.", "With spin–orbit coupling a gap in r²SCAN+rVV10 is usually too narrow, so it needn't be nearer the real one than the gap without."], "caution": "Some of these results are doubtful; see the notes after them.", "values": {"magnetic_order": "ferromagnetic", "kind_of_order_is_decided_in_this_method": false, "net_moment_μB_per_formula_unit": 4.0, "magnetisation_T": 0.16, "site_moments_μB": {"Np": 3.75}, "with_spin_orbit": {"sizes_of_spin_moments_μB": {"Np": 3.63}, "net_spin_moment_μB_per_formula_unit": 3.88}, "without_it_on_the_same_k_points": {"sizes_of_spin_moments_μB": {"Np": 3.75}, "net_spin_moment_μB_per_formula_unit": 4.0}, "list_of_orders": [{"order": "spins opposed in 2/3 of the Np–Np pairs at 7.34 Å and 2/3 at 7.64 Å", "energy_meV_per_magnetic_atom": -0.1}, {"order": "spins opposed in 2/3 of the Np–Np pairs at 7.34 Å and 1/3 at 7.64 Å", "energy_meV_per_magnetic_atom": -0.1}, {"order": "spins opposed in 2/3 of the Np–Np pairs at 7.34 Å and half at 7.64 Å", "energy_meV_per_magnetic_atom": -0.1}, {"order": "spins opposed in none of the Np–Np pairs at 7.34 Å and all at 7.64 Å", "energy_meV_per_magnetic_atom": -0.1}, {"order": "parallel spins", "energy_meV_per_magnetic_atom": 0}]}, "structure": {"cell": {"a": 7.34, "c": 12.711}, "sites": [["Na", "2b", 0, 0, 0], ["Ca", "2c", "1/3", "2/3", 0.25], ["Np", "2d", "2/3", "1/3", 0.25], ["Br", "12i", -0.0024, 0.342, 0.625]], "relaxed_in": "r²SCAN+rVV10", "starting_structure": "a calculated one from the Alexandria database"}, "ground_state": {"method": "r²SCAN+rVV10", "program": "dft", "energy_above_hull_meV_per_atom": 46}, "notes_on_the_results": {"notes": ["By their coarse meshes of k-points, the list's energies can be several meV off.", "The magnetic order is undecided, since the lowest states are too close to rank with confidence. One of them has opposed spins and no net moment, and the values are for another. The spins lie 7.3 Å or more apart and hardly couple, so they would be paramagnetic at all but the lowest temperatures.", "No state is clearly lower than this one, of those found from six collinear starts. The list's distances and energies, per Np, are from rougher runs with fewer k-points, on the structure relaxed from parallel spins. With the two compared states relaxed and with the full k-points, the lowest of them lies 0.1 meV per Np below this state, which is too little to count. The list leaves out further states, from 0.0 up."]}}